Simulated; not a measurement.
{"formula": "Ba3Si2N2", "space_group": "P2_1/m", "property": "electric field gradients and quadrupole couplings", "method": {"name": "r²SCAN+rVV10", "program": "dft", "known_error": "In our tests on 74 crystals, 83 quadrupole couplings of various elements lay typically 10% from the measured ones, and within 25% four times in five, though small ones can be far off."}, "notes": ["The gradients are for atoms at rest. Vzz is the tensor's principal value of largest size. A coupling is the size of eQVzz/h, for the isotope's tabulated quadrupole moment Q (Stone, IAEA, INDC(NDS)-0833, 2021). A site's number counts its element's sites in the structure's order."], "caution": "Some of these results are doubtful; see the notes after them.", "values": {"sites": {"Ba1": {"Vzz_1e21_V_per_m2": -11.4, "asymmetry": 0.49, "isotope": "137Ba", "quadrupole_coupling_size_MHz": 64.9, "highest_NQR_line_MHz": 33.7}, "Ba2": {"Vzz_1e21_V_per_m2": 8.82, "asymmetry": 0.62, "isotope": "137Ba", "quadrupole_coupling_size_MHz": 50.3, "highest_NQR_line_MHz": 26.7}, "Ba3": {"Vzz_1e21_V_per_m2": -4.39, "asymmetry": 0.4, "isotope": "137Ba", "quadrupole_coupling_size_MHz": 25.0, "highest_NQR_line_MHz": 12.9}, "Si1": {"Vzz_1e21_V_per_m2": 7.68, "asymmetry": 0.18}, "Si2": {"Vzz_1e21_V_per_m2": -1.87, "asymmetry": 0.16}, "N1": {"Vzz_1e21_V_per_m2": -1.58, "asymmetry": 1.0, "isotope": "14N", "quadrupole_coupling_size_MHz": 0.783, "highest_NQR_line_MHz": 0.783}, "N2": {"Vzz_1e21_V_per_m2": 1.83, "asymmetry": 0.46, "Vzz_axis": "along b", "isotope": "14N", "quadrupole_coupling_size_MHz": 0.903, "highest_NQR_line_MHz": 0.782}}}, "structure": {"cell": {"a": 9.577, "b": 4.005, "c": 10.026, "beta": 114.03}, "sites": [["Ba", "2e", 0.0376, 0.25, 0.1772], ["Ba", "2e", 0.6088, 0.25, 0.8585], ["Ba", "2e", 0.8078, 0.25, 0.4378], ["Si", "2e", 0.2308, 0.25, 0.8446], ["Si", "2e", 0.4287, 0.25, 0.449], ["N", "2e", 0.0727, 0.25, 0.6796], ["N", "2e", 0.1809, 0.25, 0.992]], "relaxed_in": "r²SCAN+rVV10", "starting_structure": "a calculated one from the Open Quantum Materials Database"}, "ground_state": {"method": "r²SCAN+rVV10", "program": "dft", "energy_above_hull_meV_per_atom": 150, "magnetic_order": "none"}, "notes_on_the_results": {"notes": ["By Löwdin's projections, N1's p orbital along the axis of Vzz holds 1.47 electrons, and the two across it 1.40 each on average; N2's p orbital along the axis of Vzz holds 1.39 electrons, and the two across it 1.44 each on average. These counts move charge from anions to cations, so they compare only between sites with like neighbours, and to about 0.03 electron. In our tests an imbalance of under 0.2 electron followed the gradient poorly.", "At Ba1, Ba2, Ba3, Si1 and Si2, a coarser mesh of k-points may change the gradient by up to a quarter, or by 0.04 × 10²¹ V/m² where it is small.", "Where the asymmetry is near 1, Vzz's sign and axis say little."]}, "run_times": {"this_property": ["r²SCAN+rVV10 single point with electric field gradients, 2 runs (14 atoms): 21 s (240 k-points) and 33 s (528 k-points) on 16 vCPUs (Intel Xeon).", "r²SCAN+rVV10 single point (14 atoms, 240 k-points): 14 s on 16 vCPUs (AMD EPYC).", "Together these used 18 vCPU-minutes."]}}